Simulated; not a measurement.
{"formula": "CuAuSn", "space_group": "I4/mmm", "property": "Seebeck coefficient against doping and temperature", "of": {"carriers": "electrons"}, "method": {"name": "Boltzmann equation at a constant relaxation time, on r²SCAN's bands with spin–orbit coupling", "program": "The DFT code and BoltzTraP2 26.3.1", "known_error": "In our tests on six undoped semimetals at 300 K, it had the wrong sign in four, and missed the measured coefficients by 9 to 177 μV/K. In later tests with the DFT code on ScAs and WSi₂, whose bands overlap by over 1 eV, it had the right signs, and missed their small coefficients by up to 7 μV/K. Our only test on a doped crystal whose bands overlap by over 0.1 eV in r²SCAN was Cu₃SbSe₄, which is really a semiconductor, and there it missed measured coefficients by up to 340 μV/K."}, "notes": ["Each mass is that of one parabolic band with as many electrons and the same conductivity or Seebeck coefficient. Those are of the electrons alone, and count the undoped crystal's own among them.", "The values without an axis are for grains of all orientations side by side.", "While one sign of carrier conducts, the coefficient depends on how the relaxation time changes with energy, and not on its length. The second set of values has scattering in proportion to the density of states, which in doped crystals missed measurements by more, nearly always falling short, and sometimes had the wrong sign. Among undoped semimetals it had the measured sign in CoSi, NbP, NbAs, TaAs and ScAs, but on r²SCAN's bands not in Fe₂VAl.", "Doping only moves the Fermi level in the static crystal's bands, which is crude at 10²¹ per cm³. Phonon drag and polarons are left out, and whether the crystal can be so doped or so heated isn't calculated."], "caution": "Some of these results are doubtful; see the notes after them.", "values": {"seebeck_coefficient_microvolt_per_K": null}, "structure": {"cell": {"a": 4.109, "c": 12.839}, "sites": [["Cu", "4c", 0, 0.5, 0], ["Au", "4e", 0, 0, 0.1312], ["Sn", "4e", 0, 0, 0.3451]], "relaxed_in": "r²SCAN", "starting_structure": "a calculated one from the Materials Project"}, "ground_state": {"method": "r²SCAN", "program": "dft", "energy_above_hull_meV_per_atom": 24, "magnetic_order": "none"}, "notes_on_the_results": {"notes": ["The interpolation misses further points by about 20 meV, which is more than our check allows. So the figures are only a guide, and aren't counted as this crystal's values.", "The undoped crystal's own electrons and holes change the coefficient by 10 μV/K or more up to 10²¹ per cm³ at 300 K, up to 10²¹ at 600 K and up to 10²¹ at 900 K, and the second set's often at heavier doping and lower temperature too. Those values hang on the overlap, and on giving electrons and holes the same relaxation time. r²SCAN can close a real gap.", "The bands have an overlap of 4.40 eV, against an overlap of 4.54 eV without spin–orbit coupling. A narrow gap or an overlap can change much with the method, and these results with it.", "Within 0.3 eV of their bottom, the conduction bands have minima at the zone-boundary point k = (0.5, 0.5, 0) (2 valleys) and at the zone-boundary point k = (0.5, 0.5, 0.5) (2 valleys, 0.12 eV higher). Here k is in the reciprocal axes of the conventional cell. Valleys with a barrier of under 15 meV between them count as one.", "BoltzTraP2 interpolated the bands from 800 k-points that symmetry leaves distinct, and misses further points in and around the overlap by about 20 meV.", "If the real crystal has a gap, even HSE06 may leave it too narrow or closed, since the structure was relaxed without one, which can move the bonds that set it.", "The undoped values hang on the overlap, and the coefficient above all on the assumption that electrons and holes have the same relaxation time.", "The highest power factor is sought among the dopings of 10¹⁷ to 10²¹ per cm³ that give the coefficient the carriers' own sign, and leave the Fermi level within 0.5 eV of the overlap. At 300, 600 and 900 K it is still rising at one of those limits. At 300, 600 and 900 K its coefficient is under 100 μV/K in size, so the carriers' own conduction of heat would leave a poor thermoelectric."]}, "run_times": {"this_property": ["r²SCAN+SOC single point with band energies, 4 runs (6 atoms, 512 k-points): from 16 s (bands at 48 k-points) to 32 s (bands at 258 k-points) on 16 vCPUs (AMD EPYC), summing to 1.8 min.", "BoltzTraP2, band interpolation and Boltzmann transport (6 atoms, 15 bands, 800 irreducible k-points): 33 s on 4 vCPUs (Intel Xeon).", "BoltzTraP2, band interpolation and search for valleys (6 atoms, 15 bands, 800 irreducible k-points): 23 s on 4 vCPUs (Intel Xeon).", "Together these used 32 vCPU-minutes."]}}